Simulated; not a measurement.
{"fragment": "BH", "formula": "BH", "face": "Cu(111)", "about": "Part of a network of reactions for the thermal atomic layer deposition of Cu on itself. The slab was cut from the crystal at rev-vdW-DF2's lattice (a = 3.608 Å), and is 6.2 Å thick, with its lowest 50% of atoms held. In rev-vdW-DF2's tests of this slab with Cl, CO and an adatom, a finer k-mesh than the energies' moved an energy of adsorption by up to 0.02 eV (1.4%), a wider cell (where the site was the same) by 0.03 eV (2.2%), and more held layers by 0.04 eV (3.0%), where the percentages are of those energies' mean size.", "method": "Plane-wave PAW DFT. rev-vdW-DF2 made the structures and vibrations, from starts that learned potentials proposed, and r²SCAN+rVV10, optB88-vdW and RPBE are single points on those structures. optB88-vdW is close kin to rev-vdW-DF2, so their agreement shows little, and RPBE has no dispersion, so it binds large fragments too weakly. A star marks what is adsorbed. Each fragment is alone in its cell on a clean face, where a film that grows is crowded and rough. Energies are electronic, with no zero-point energy unless they say so. The slab is Cu64, with its lowest 32 atoms held, in a cell of 0.90 nm² by 22.5 Å, with a dipole correction. Its k-mesh is 2×2 shifted for structures and 4×4 shifted for energies, which are extrapolated from a Gaussian smearing of 0.2 eV. Each energy had a search for lower electronic states. rev-vdW-DF2's also tested for a magnet, and the other methods have spin only where it found one. Free molecules and solids were relaxed in rev-vdW-DF2 too, in cells and meshes of their own, and each method has one cutoff for them and the slab. Atoms count as bonded within 1.22 times the sum of their covalent radii plus 0.1 Å, and hollows of different stacking aren't told apart. Wavenumbers are with the slab held still, so by the reduced mass the stretch of a bond to one of its atoms is too low, by up to about half where that atom is much the lighter.", "search": "The learned potential PET-MAD relaxed 32 starts, which were made by docking it at random sites. It then tried 16 changes to the lowest. Another learned potential relaxed 48 more starts. DFT relaxed 3 of the proposed structures.", "known_errors": ["Against 9 binding energies of H, O and small molecules on Ru, Rh and Ir, derived from measurements, the mean absolute error was 0.33 eV (29% of the mean size) in rev-vdW-DF2, 0.49 (43%) in r²SCAN+rVV10, 0.33 (29%) in optB88-vdW and 0.29 (25%) in RPBE. In rev-vdW-DF2, all of them were too strong. RPBE's error is mostly that of NH₃ and two alkanes, which it binds too weakly or not at all. In rev-vdW-DF2, 7 differences between them of over 0.2 eV (0.61 on average) were 25% off, and 100% had the right sign. So rev-vdW-DF2 missed our pass mark (0.2 eV and 25%, with differences under 50% off and 85% right in sign). Trends between faces are barely tested. No measured case had a halogen, a precursor or a large ligand, or was on Mo or a compound.", "A random 75 early fragments were searched again, about three times as hard and from another seed. In rev-vdW-DF2 that found a state over 0.1 eV lower (3% of a mean formation energy) in 6 of them, by at most 0.8 eV. The larger ones among them had had about 50 to 65 starts on PET-MAD, where later ones have 112."], "formation_energy_eV": {"reaction": "BH3(g) → BH* + H2(g)", "rev-vdW-DF2": -0.3, "r²SCAN+rVV10": -0.39, "optB88-vdW": -0.2, "RPBE": -0.01, "range": "0.38 eV, 169% of their mean size (0.19 eV without RPBE)", "signs": "too near zero to tell"}, "in_rev-vdW-DF2": {"bonded": "B to 3 Cu", "bonds_to_the_slab_Å": {"B1–Cu(s)": [2.02, 2.02, 2.03]}, "own_bonds_Å": {"B1–H2": 1.2}, "bader_charge_e": -0.03, "bader_charges_e": {"B1": 0.54, "H2": -0.58}, "work_function_eV": {"clean": 5.02, "with_it": 5.09}, "d_band_centre_of_the_bonded_atoms_when_clean_eV": -2.44, "largest_move_of_a_slab_atom_Å": 0.06, "wavenumbers_cm-1": "271 283 495 504 507 2567", "poses_and_their_eV_above_it_on_the_structures_mesh": [["B to 3 Cu", 0.0], ["B to 3 Cu", 0.03]], "structure_Å": "B1 0.00 0.00 1.41; H2 -0.01 0.01 2.61; Cu(s) -0.02 -1.48 0.04; Cu(s) -1.30 0.75 0.05; Cu(s) 1.27 0.76 0.04"}, "run_times": ["a search for a fragment's poses with the learned potential PET-MAD (66 atoms): 62 s on 16 vCPUs (AMD EPYC).", "relaxations with a learned potential, and not DFT (66 atoms): 5 s on one shared H100.", "rev-vdW-DF2 relaxation of a slab, 4 runs (64 to 66 atoms): 32 to 139 s each on 16 vCPUs (AMD EPYC, Intel Xeon).", "rev-vdW-DF2 single point on a slab, with a search for lower electronic states, 3 runs (64 to 66 atoms): 61 to 422 s each on 16 vCPUs (AMD EPYC, Intel Xeon).", "r²SCAN+rVV10 single point on a slab, with a search for lower electronic states, 2 runs (64 to 66 atoms): 156 to 253 s each on 16 vCPUs (AMD EPYC).", "optB88-vdW single point on a slab, with a search for lower electronic states, 2 runs (64 to 66 atoms): 51 to 79 s each on 16 vCPUs (AMD EPYC).", "RPBE single point on a slab, with a search for lower electronic states, 2 runs (64 to 66 atoms): 42 to 66 s each on 16 vCPUs (AMD EPYC, Intel Xeon).", "rev-vdW-DF2 force constants of an adsorbate by finite differences in the DFT code (66 atoms): 204 s on 16 vCPUs (Intel Xeon)."]}